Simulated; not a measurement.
{"formula": "Mn3SnCl8", "space_group": "R-3m", "property": "Bader charges", "method": {"name": "r²SCAN+U+rVV10 (U = 1.7 eV on Mn), with Bader's analysis of the density", "program": "our DFT code", "known_error": "In our tests on over 100 crystals, our DFT code's and VASP's mean charges of an element differed by 0.01 e in the median, and by about 0.3 e at most, in perchlorates, where our DFT code's match a calculation with all the electrons."}, "notes": ["A Bader charge is not an oxidation state: in a salt it's usually smaller, and in an alloy it also counts how the atoms share the space.", "Our own script averages the atoms' charges, and gives any maximum of the density on a bond between two like atoms of a non-metal or metalloid to those atoms.", "The values leave out spin–orbit coupling.", "The remaining notes are on the crystal's structure and ground state.", "In our tests on five chlorides and bromides, the gap in r²SCAN with a U was up to 1.5 eV too narrow.", "r²SCAN+U+rVV10 can choose the wrong magnetic order, or give one to a crystal that really has none."], "caution": "The crystal's structure or ground state is in some doubt; see the notes after the results.", "structure": {"cell": {"a": 7.689, "c": 17.307}, "sites": [["Mn", "9d", 0.5, 0, 0.5], ["Sn", "3b", 0, 0, 0.5], ["Cl", "6c", 0, 0, 0.2467], ["Cl", "18h", 0.1521, 0.8479, 0.0856]], "relaxed_in": "r²SCAN+U+rVV10 (U = 1.7 eV on Mn)", "starting_structure": "a calculated one from the Alexandria database"}, "values": {"mean_charges_e": {"Mn": 1.45, "Sn": 1.33, "Cl": -0.71}, "mean_basin_volumes_Å3": {"Mn": 11.7, "Sn": 21.1, "Cl": 29.6}}, "ground_state": {"method": "r²SCAN+U+rVV10", "program": "our DFT code", "energy_above_hull_meV_per_atom": 47, "magnetic_order": "antiferromagnetic", "kind_of_order_is_decided_in_this_method": false}, "notes_on_the_results": {"notes": ["The remaining notes are on the crystal's structure and ground state.", "The crystal's relaxation began in space group C2/m with 12 atoms in the primitive cell, and ended within 0.03 Å of the higher symmetry of space group R-3m.", "The magnetic order is undecided, since the lowest states are too close to rank with confidence.", "The gap depends on the order: in r²SCAN+U+rVV10 and on the same k-points, another state, with a net moment of 15.0 μB per formula unit, has a gap that is 0.10 eV narrower."]}, "run_times": {"this_property": ["Our DFT code, r²SCAN+U+rVV10 single point with Bader charges (24 atoms, 72 k-points, spin-polarised): 72 s on 16 vCPUs (Intel Xeon)."]}}